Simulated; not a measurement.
{"formula": "NiSO4", "space_group": "Cmcm", "property": "magnetic ordering temperature, exchange couplings and magnons", "method": {"name": "r²SCAN+U (U = 2.4 eV on Ni) fit to collinear orders' energies, with a classical Monte Carlo", "program": "The DFT code and UppASD 6.0.2", "known_error": "On oxides and fluorides with a U it was mostly too low, and came within a quarter of the measured ordering temperature for 7 of 9 in our first test but only 1 of 11 in a second, where it gave 0.1 to 2 times the measured one, and it was far too high for a ferromagnetic iodide."}, "notes": ["The couplings are from the energies of collinear orders, with the relaxed crystal held. 15 runs were made, in cells of up to 24 atoms. The k-meshes have 36 to 72 points.", "The magnons are from linear spin-wave theory without anisotropy.", "The Curie–Weiss temperature is much rougher than an ordering temperature, and can have the wrong sign where couplings compete.", "A coupling's neighbours are the number of such pairs that an atom of its first site has, on average.", "With the same couplings, quantum spins S would have mean-field and Curie–Weiss temperatures (S + 1)/S times as large as these classical ones.", "With a U the couplings and magnons may still be too strong. Classical spins order too low, which can hide that in the temperature.", "The remaining notes are on the crystal's structure and ground state.", "In our tests on oxides of divalent Mn or Ni, the gap in r²SCAN with a U was mostly too narrow, by up to 1.8 eV.", "r²SCAN+U can choose the wrong magnetic order, or give one to a crystal that really has none."], "structure": {"cell": {"a": 5.171, "b": 7.864, "c": 6.323}, "sites": [["Ni", "4a", 0, 0, 0], ["S", "4c", 0, 0.3516, 0.25], ["O", "8f", 0, 0.2516, 0.0564], ["O", "8g", 0.2352, 0.465, 0.25]], "relaxed_in": "r²SCAN+U (U = 2.4 eV on Ni)", "starting_structure": "a measured one from the Crystallography Open Database"}, "values": {"neel_temperature_K": 26, "mean_field_temperature_K": 35, "curie_weiss_temperature_K": -41, "model_keeps_the_order": true, "magnon_bandwidth_meV": 14, "fastest_magnon_speed_km_per_s": 5.8, "slowest_magnon_speed_km_per_s": 1.1, "mean_spins_with_what_they_induce_μB": {"Ni": 2.0}, "chief_couplings": [{"pair": "Ni–Ni", "distance_Å": 3.16, "neighbours": 2, "spins": "parallel", "J_meV": 0.79}, {"pair": "Ni–Ni", "distance_Å": 4.71, "neighbours": 4, "spins": "opposed", "J_meV": -0.09}, {"pair": "Ni–Ni", "distance_Å": 5.17, "neighbours": 2, "spins": "parallel", "J_meV": -1.28}, {"pair": "Ni–Ni", "distance_Å": 5.67, "neighbours": 8, "spins": "opposed", "J_meV": -1.18}, {"pair": "Ni–Ni", "distance_Å": 6.06, "neighbours": 4, "spins": "parallel", "J_meV": 0.08}, {"pair": "Ni–Ni", "distance_Å": 6.32, "neighbours": 2, "spins": "parallel", "J_meV": -0.02}]}, "measured": ["The measured magnetic order is antiferromagnetic (Frazer and Brown, Physical Review, 1962).", "A real order can be non-collinear, or repeat over a longer distance than any of the few arrangements that are calculated.", "Measured: Curie-Weiss temperature -82 K (orthorhombic).", "Measured: Curie-Weiss temperature -79 K (magnetic susceptibility).", "Measured: Néel temperature 37 K (CrVO4 type)."], "ground_state": {"method": "r²SCAN+U", "program": "dft", "energy_above_hull_meV_per_atom": 0, "magnetic_order": "antiferromagnetic"}, "notes_on_the_results": {"notes": ["They are fitted to E = −Σ J e·e over pairs of unit vectors, so a positive J favours parallel spins. There are 6 couplings, out to 6.3 Å, which take in those of longer bonds. The fit misses the energies by 0.00 meV per spin, where those energies span 11 meV per spin.", "All of one atom's couplings add up to: Ni +9.09 meV. In such a sum each counts as positive where it favours this order. In the model, parallel spins lie 9.8 meV per spin above this order, with the structure held.", "In the model this order is stable against every small turn, so no spiral, canting or other order lies lower."]}, "run_times": {"this_property": ["r²SCAN+U single point, 12 runs (spin-polarised): from 9 s (12 atoms, 72 k-points) to 60 s (24 atoms, 48 k-points) on 4 vCPUs, summing to 7.0 min.", "r²SCAN+U single point, 3 runs (24 atoms, spin-polarised): from 15 s to 21 s (both of those: 45 k-points) on 16 vCPUs, summing to 52 s.", "UppASD, classical Heisenberg Monte Carlo temperature scan with the model's ground state and spin waves (4 spins and 44 couplings per cell, supercells of some thousands of spins): 18 s on 16 vCPUs (AMD EPYC).", "Together these used 47 vCPU-minutes."]}}